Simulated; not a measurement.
{"formula": "La2CuZnAs2O2", "space_group": "P-4m2", "property": "Bader charges", "method": {"name": "r²SCAN, with Bader's analysis of the density", "program": "our DFT code", "known_error": "In our tests on over 100 crystals, our DFT code's and VASP's mean charges of an element differed by 0.01 e in the median, and by about 0.3 e at most, in perchlorates, where our DFT code's match a calculation with all the electrons."}, "notes": ["A Bader charge is not an oxidation state: in a salt it's usually smaller, and in an alloy it also counts how the atoms share the space.", "Our own script averages the atoms' charges, and gives any maximum of the density on a bond between two like atoms of a non-metal or metalloid to those atoms.", "Electrons between the atoms, as in an electride, count as an atom's unless the density has a maximum there.", "The remaining notes are on the crystal's structure and ground state.", "r²SCAN binds monovalent Cu in oxides too weakly against divalent Cu and the metal, by about 0.1 eV for each Cu atom in our test against measurement. So it makes Cu₂O unstable against CuO and Cu, though the real one is stable."], "structure": {"cell": {"a": 4.04, "c": 9.112}, "sites": [["La", "2g", 0, 0.5, 0.364], ["Cu", "1a", 0, 0, 0], ["Zn", "1b", 0.5, 0.5, 0], ["As", "2g", 0, 0.5, 0.8365], ["O", "1c", 0.5, 0.5, 0.5], ["O", "1d", 0, 0, 0.5]], "relaxed_in": "r²SCAN", "starting_structure": "a calculated one from the Open Quantum Materials Database"}, "values": {"mean_charges_e": {"La": 2.01, "Cu": 0.19, "Zn": 0.52, "As": -1.02, "O": -1.34}, "mean_basin_volumes_Å3": {"La": 19.7, "Cu": 14.6, "Zn": 13.9, "As": 27.2, "O": 13.2}}, "ground_state": {"method": "r²SCAN", "program": "our DFT code", "energy_above_hull_meV_per_atom": 11, "magnetic_order": "none"}, "run_times": {"this_property": ["Our DFT code, r²SCAN single point with Bader charges (8 atoms, 576 k-points): 39 s on 4 vCPUs (AMD EPYC)."]}}